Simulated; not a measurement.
{"formula": "Mn2Ni9Ir", "space_group": "P4/mmm", "property": "plasma frequency and Fermi velocity", "method": {"name": "r²SCAN", "program": "The DFT code and BoltzTraP2 26.3.1", "known_error": "In our tests on 28 metals, its plasma frequencies missed the measured ones by 13% in the median and were mostly too high, most of all in the magnets Fe and FeSn, at 1.7 and 2.6 times the measured."}, "notes": ["BoltzTraP2 interpolated the bands from 2356 irreducible k-points. The sums over the Fermi surface are at 300 K, without spin–orbit coupling. The plasma frequency is Drude's, unscreened. All electrons are taken to have one mean free path λ, which isn't calculated. Correlations that make electrons heavier are left out.", "These are the figures of the magnetic order that is given, and can change much with that order.", "The remaining notes are on the crystal's structure and ground state.", "The magnetic orders were compared without spin–orbit coupling, which is strong on Ir, and can change which is lowest.", "r²SCAN can give a metal moments that are too large, or that the real one lacks, and can choose the wrong order."], "structure": {"cell": {"a": 3.57, "c": 10.723}, "sites": [["Mn", "2g", 0, 0, 0.3373], ["Ni", "1c", 0.5, 0.5, 0], ["Ni", "2e", 0, 0.5, 0.5], ["Ni", "2h", 0.5, 0.5, 0.3334], ["Ni", "4i", 0, 0.5, 0.1675], ["Ir", "1a", 0, 0, 0]], "relaxed_in": "r²SCAN", "starting_structure": "a calculated one from the Alexandria database"}, "values": {"plasma_frequency_eV": 5.44, "rms_fermi_velocity_1e5_m_per_s": 4.52, "resistivity_times_mean_free_path_1e-16_ohm_m2": 9.46, "lowest_plasma_frequency_eV": 5.03, "highest_plasma_frequency_eV": 5.63, "resistivity_times_mean_free_path_along_best_axis_1e-16_ohm_m2": 8.19, "resistivity_times_mean_free_path_along_worst_axis_1e-16_ohm_m2": 13.7, "spin_polarisation_of_current_percent": 55}, "ground_state": {"method": "r²SCAN", "program": "dft", "energy_above_hull_meV_per_atom": 17, "magnetic_order": "ferromagnetic"}, "notes_on_the_results": {"notes": ["The plasma frequency is 5.63 eV in the ab plane and 5.03 along c, with a root mean square of 5.44.", "The resistivity times λ is 8.19 × 10⁻¹⁶ Ω m² in the ab plane and 13.7 along c, with a harmonic mean of 9.46.", "The mean plasma frequency is 4.79 eV for the majority spin and 2.57 eV for the minority spin, which add in squares. In these sums the two spins have 0.17 and 0.46 states per eV and atom, with root-mean-square velocities of 7.68 and 2.50 × 10⁵ m/s. With one relaxation time, the current's spin polarisation is 55%, in favour of the majority spin."]}, "run_times": {"this_property": ["r²SCAN single point with band energies, 23 runs (12 atoms, 600 k-points, spin-polarised): from 16 s to 61 s (both of those: bands at 160 k-points) on 16 vCPUs, summing to 14 min.", "BoltzTraP2, band interpolation and Boltzmann transport, 5 runs (12 atoms): from 30 s (24 bands, 60 irreducible k-points) to 89 s (26 bands, 2,356 irreducible k-points) on 4 vCPUs (AMD EPYC), summing to 3.9 min.", "Together these used 4.0 vCPU-hours."]}}